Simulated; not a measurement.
{"formula": "LaSn", "space_group": "Cmmm", "property": "magnetic ground state among collinear orders", "method": {"name": "r²SCAN", "program": "dft", "known_error": "On metals with no moment on V to Ni or in an f shell in our tests, it told rightly whether a magnet has a net moment or is an antiferromagnet in 4 of 7, gave moments to 7 of 18 that have no magnetic order, and made weak magnets' moments several times too large. Its competing phases and elements may have used any of our builds. Put on one zero, their energies agreed within 0.13 meV per atom in nine of ten, but about one magnetic run in fifty ended in another state."}, "notes": ["The moments are spins alone, and a site's is that within a sphere whose radius is about 0.4 of its atom's shortest bond.", "The values with spin–orbit coupling rest on a further run, with no atom moved and the spins started along c. All the others leave it out."], "caution": "Some of these results are doubtful; see the notes after them.", "values": {"magnetic_order": "antiferromagnetic", "kind_of_order_is_decided_in_this_method": true, "net_moment_μB_per_formula_unit": 0.0, "site_moments_μB": {"La": [0.17, -0.17]}, "with_spin_orbit": {"sizes_of_spin_moments_μB": {"La": 0.17}}, "without_it_on_the_same_k_points": {"sizes_of_spin_moments_μB": {"La": 0.17}}, "list_of_orders": [{"order": "weak moments", "energy_meV_per_magnetic_atom": -8.9}, {"order": "parallel spins (0.1 μB on La)", "energy_meV_per_magnetic_atom": 0}, {"order": "no moments", "energy_meV_per_magnetic_atom": 1.9}]}, "structure": {"cell": {"a": 7.378, "b": 9.182, "c": 3.544}, "sites": [["La", "4i", 0, 0.2233, 0], ["Sn", "4h", 0.2885, 0, 0.5]], "relaxed_in": "r²SCAN", "starting_structure": "a calculated one from the Alexandria database"}, "ground_state": {"method": "r²SCAN", "program": "dft", "energy_above_hull_meV_per_atom": 91}, "notes_on_the_results": {"notes": ["By their coarse meshes of k-points, the list's energies can be several meV off.", "The crystal lies 91 meV per atom above another structure of this formula, in space group Cmcm.", "Spins are parallel out to 3.54 Å, and opposed in all of the La–La pairs at 3.72 Å and in all at 4.10 Å. The spins form alternating (110) layers, 2.6 to 3.2 Å apart. Only some starts reach its moments, and DFT often gives such a metal moments that the real one lacks, so this one's may not be real.", "This is the lowest state found from seven collinear starts. The list's distances and energies, per La, are from rougher runs with fewer k-points, on the structure relaxed from parallel spins. With the two compared states relaxed and with the full k-points, this state lies 8.7 meV per La below parallel spins."]}}